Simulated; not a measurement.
{"formula": "VSeCl", "space_group": "C2/m", "property": "one free layer's structure and bands, and the energy to peel it off the crystal", "method": {"name": "r²SCAN+rVV10, with HSE06 for the gap that is marked so", "program": "dft", "known_error": "Layers with moments or a Hubbard U are all but untested against measurement, and in our tests of r²SCAN+rVV10 on others its exfoliation energies lay within the wide scatter of measurements for three crystals and 35% under the one measurement for a fourth, the gaps of 11 monolayers were on average a fifth narrower than tunnelling spectra give on a substrate (which itself narrows them), and the ionisation energies of three dichalcogenides were within 0.15 eV of the usual values on a substrate, so that with the narrow gaps their affinities came out 0.4 to 0.6 eV too large, while wide-gap BN's ionisation energy was 1.5 eV too small. Those tests were all without HSE06."}, "notes": ["X lies along the layer's a, and Y along its b.", "The layer's values leave out spin–orbit coupling.", "The free layer keeps the order of spins that it has within the crystal, and no other was tried.", "The shortest contact between the crystal's layers is Se–Cl.", "The layer was relaxed with about 14 Å of vacuum between its images, keeping its symmetry, and wasn't tested for distortions or unstable vibrations. Its cell is converged to about 0.3% by its stress, with any steps made between relaxations in fixed cells.", "The space group and the ground state are the bulk crystal's, as are the sizes of the errors in the later notes, though their warnings about the method hold for the layer too.", "The remaining notes are on the crystal's structure and ground state.", "Without a U, the gap in r²SCAN+rVV10 of a compound with moments on an open d shell can be several times too narrow.", "r²SCAN+rVV10 can choose the wrong magnetic order, or give one to a crystal that really has none."], "caution": "Some of these results are doubtful; see the notes after them.", "structure": {"free_layer": {"layer_group_in_its_standard_setting": "p2_1/m11", "cell": {"a": 3.556, "b": 5.979, "gamma": 90.0}, "columns": ["element", "x", "y", "height_Å", "moment_within_its_sphere_μB"], "atoms": [["V", 0.25, 0.7864, -0.022, 1.84], ["V", 0.75, 0.2136, 0.022, 1.84], ["Se", 0.75, 0.9153, -1.597, -0.13], ["Se", 0.25, 0.0847, 1.597, -0.13], ["Cl", 0.25, 0.4168, -1.262, -0.02], ["Cl", 0.75, 0.5832, 1.262, -0.02]], "relaxed_in": "r²SCAN+rVV10"}, "bulk_crystal": {"cell": {"a": 13.131, "b": 3.564, "c": 5.971, "beta": 112.65}, "sites": [["V", "4i", 0.2475, 0, 0.2841], ["Se", "4i", 0.3819, 0, 0.6956], ["Cl", "4i", 0.1465, 0, 0.828]], "relaxed_in": "r²SCAN+rVV10", "starting_structure": "a calculated one from the Open Quantum Materials Database"}}, "values": {"exfoliation_energy_meV_per_Å2": 16.4, "exfoliation_energy_meV_per_atom": 58, "layer_band_gap_eV": 0.87, "layer_gap_is_direct": null, "layer_least_direct_gap_within_one_spin_eV": 0.92, "layer_least_direct_gap_at": "Γ", "layer_band_gap_hse06_eV": 1.82, "layer_ionisation_energy_eV": 5.85, "layer_electron_affinity_eV": 4.98, "layer_magnetic_order": "ferromagnetic", "layer_net_moment_μB_per_formula_unit": 2.0, "layer_thickness_between_outermost_nuclei_Å": 3.19, "layer_strain_when_freed_percent": {"least": -0.2, "greatest": 0.1}, "layer_spacing_in_the_crystal_Å": 6.06, "shortest_contact_between_layers_Å": 3.71}, "ground_state": {"method": "r²SCAN+rVV10", "program": "dft", "energy_above_hull_meV_per_atom": 0, "magnetic_order": "ferromagnetic"}, "notes_on_the_results": {"notes": ["The layer's gap comes out indirect, with its valence top at a point 0.4 of the way from Γ to X and its conduction bottom at Γ, but by under 0.1 eV, too little for the method to settle.", "In HSE06, by the DFT code, at the same positions and without spin–orbit coupling, the layer's gap is 1.82 eV. The crystal's gap in HSE06 is 1.64 eV."]}, "run_times": {"this_property": ["r²SCAN+rVV10 single point, 7 runs (6 atoms, 324 k-points, spin-polarised): 11 to 26 s each on 16 vCPUs, summing to 2.1 min.", "r²SCAN+rVV10 single point, 2 runs (6 atoms, 54 k-points, spin-polarised, cell with vacuum): 32 to 33 s each on 4 vCPUs (Intel Xeon).", "r²SCAN+rVV10 relaxation in a fixed cell, 4 runs (6 atoms, 54 k-points, spin-polarised, cell with vacuum): from 14 s to 24 s (both of those: 5 steps) on 16 vCPUs (Intel Xeon), summing to 76 s.", "r²SCAN+rVV10 single point with band energies, 2 runs (6 atoms, 54 k-points, spin-polarised, cell with vacuum): 20 s (bands at 116 k-points) and 25 s (bands at 19 k-points) on 16 vCPUs (Intel Xeon).", "HSE06 single point with band energies, 2 runs (6 atoms, spin-polarised): 29 s (72 k-points, bands at 1 k-point) and 47 s (18 k-points, bands at 4 k-points, cell with vacuum) on 16 vCPUs (Intel Xeon).", "Together these used 90 vCPU-minutes."]}}